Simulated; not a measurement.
{"formula": "Ba3FeSbO7", "space_group": "I4mm", "property": "piezoelectric response", "method": {"name": "r²SCAN+U (U = 2.5 eV on Fe), from the Berry phases and stresses of strained cells, the Born charges and the vibrations at Γ, at 0 K, with those charges from Berry phases, and with the electronic permittivity in HSE06, in its magnetic order and averaged over that order's domains", "program": "dft", "known_error": "In our tests of r²SCAN on three crystals like wurtzite, d₃₃ was 2 to 20% from the measured one, and a soft crystal's coefficients, or those whose electrons' and atoms' parts largely cancel, can be much further off; none of those tests was on a magnet."}, "notes": ["The coefficients are the independent ones of one structural domain, in Voigt's notation, with x along a and y in the plane of a and b. e is for a held strain, and d for a free crystal. Both change sign in the inverted crystal.", "The values leave out spin–orbit coupling.", "The remaining notes are on the crystal's structure and ground state.", "In our tests on oxides, the gap in r²SCAN with a U missed measured ones by 0.5 eV on average, and was about as often too wide as too narrow.", "r²SCAN+U can choose the wrong magnetic order, or give one to a crystal that really has none."], "caution": "Some of these results are doubtful; see the notes after them.", "values": {"largest_longitudinal_e_C_per_m2": 1.07, "largest_longitudinal_d_pC_per_N": 11.0, "largest_shear_d_pC_per_N": 9.1, "size_of_hydrostatic_d_pC_per_N": 7.5, "largest_longitudinal_g_mV_m_per_N": 84.9, "largest_thickness_coupling_k2_percent": 7.6, "largest_shear_thickness_coupling_k2_percent": 2.9, "largest_clamped_film_e31f_C_per_m2": 0.4, "largest_harvesting_figure_GPa": 1.2, "e_C_per_m2": {"e15": -0.32, "e31": -0.18, "e33": -1.07}, "d_pC_per_N": {"d15": -7.0, "d31": 1.8, "d33": -11.0}, "elastic_constants_GPa": {"C11": 218, "C12": 75.9, "C13": 64.0, "C33": 117, "C44": 45.7, "C66": 88.2}}, "structure": {"cell": {"a": 4.035, "c": 22.275}, "sites": [["Ba", "2a", 0, 0, 0], ["Ba", "2a", 0, 0, 0.1688], ["Ba", "2a", 0, 0, 0.37], ["Fe", "2a", 0, 0, 0.574], ["Sb", "2a", 0, 0, 0.777], ["O", "2a", 0, 0, 0.486], ["O", "2a", 0, 0, 0.6914], ["O", "2a", 0, 0, 0.8661], ["O", "4b", 0, 0.5, 0.0839], ["O", "4b", 0, 0.5, 0.2811]], "relaxed_in": "r²SCAN+U (U = 2.5 eV on Fe)", "starting_structure": "a calculated one, made by putting other elements into a structure from the Materials Project or the Crystallography Open Database and relaxing it with the learned potential PET-OMat"}, "ground_state": {"method": "r²SCAN+U", "program": "dft", "energy_above_hull_meV_per_atom": 2, "magnetic_order": "antiferromagnetic"}, "notes_on_the_results": {"notes": ["Those differ slightly, which adds to the error of any difference between the runs, and can by itself fail a check.", "Perturbation theory here doesn't take r²SCAN with spin, so the electronic permittivity, on which k² and g rest in part, is HSE06's. The field's k-mesh was a little too coarse. So HSE06's response is corrected by half of the change that PBEsol+U shows from that mesh to a converged one, since HSE06's electronic permittivity changed by about that share in our tests. Uncorrected, the mean electronic permittivity is 4.16. In our tests HSE06's electronic permittivity was 5% below the measured one in MnO, and 7 to 25% below PBEsol+U's in four oxides.", "The longitudinal e is largest in size along c, at −1.07 C/m². Of that, −0.02 comes from the electrons with the atoms held, and −1.05 from the atoms' shifts.", "A plate's most nearly longitudinal thickness vibration has a coupling k² of up to 7.6%, with the plate's normal along c. Along it, the static permittivity with the cell held is 13.4, and the stiffness against stretching is 117 GPa. A shear thickness vibration's k² is up to 2.9%, with the normal along (x, y, z) = (0.44, 0.44, 0.78). Its motion is along (x, y, z) = (−0.44, −0.44, 0.79), with an e of 0.46 C/m² in size and a stiffness at zero field of 49.0 GPa. The static permittivity along that normal is 16.0.", "In a film that its substrate holds in the plane, the transverse coefficient e₃₁,f, which is the charge on its faces for a stretch in the plane, is up to 0.40 C/m² in size, with the film's normal along c. With that normal, e₃₁,f is +0.40 C/m² for any stretch in the plane. Of the +0.40, −0.04 comes from the electrons with the atoms held, and +0.44 from the atoms' shifts, to which the vibration at 97 cm⁻¹ (45% Ba, 30% Sb and 20% O, by kinetic energy) gives +0.29. The harvesting figure e₃₁,f²/ε is up to 1.2 GPa, with the normal along c, where the film's relative permittivity is 14.5.", "In size, the largest longitudinal d is 11.0 pC/N, along c. The largest voltage coefficient g of a plate with electrodes on its faces, which is d over the free crystal's permittivity, both along its normal, is 84.9 mV m/N, along c. The largest shear coefficient of any cut is 9.1 pC/N in size, with the field along any direction 47° from c, and the shear in a plane that contains the field. The hydrostatic coefficient, which is the polarisation that an equal pressure on all sides gives, is 7.5 pC/N in size. For a field along the polar axis, in whichever sense gives the larger result, the least of the three principal strain coefficients is −1.8 pC/N.", "For comparison, the crystal was relaxed again and calculated wholly in PBEsol, with a U of 3.5 eV on Fe. Its volume there is 1.7% smaller. Its gap on the k-mesh is then 1.03 eV. That gives a largest longitudinal e of 1.17 C/m² and d of 12.4 pC/N. That relaxation, and any run in PBEsol with phonons or Berry phases, count in this record's times, but not in its values."]}, "run_times": {"this_property": ["r²SCAN+U finite-difference Γ-point phonons with their ground state (24 atoms, 48 k-points, spin-polarised): 5.3 min on 16 vCPUs (AMD EPYC).", "r²SCAN+U single point with Berry-phase polarisation, 38 runs (24 atoms, spin-polarised): from 21 s (5×5×5 k-mesh) to 98 s (6×6×6 k-mesh) on 16 vCPUs (AMD EPYC), summing to 28 min.", "HSE06 single point (24 atoms, 15 k-points, spin-polarised): 28 s on 16 vCPUs (AMD EPYC).", "HSE06 DFPT permittivity and Born charges with their ground state (24 atoms, 15 k-points, spin-polarised): 34 min on 32 vCPUs (Intel Xeon).", "PBEsol+U single point (24 atoms, 32 k-points, spin-polarised): 21 s on 4 vCPUs (AMD EPYC).", "PBEsol+U single point, 2 runs (24 atoms, spin-polarised): 14 s (100 k-points) and 15 s (128 k-points) on 16 vCPUs (AMD EPYC).", "PBEsol+U single point with band energies, 4 runs (24 atoms, spin-polarised): from 27 s (128 k-points, bands at 30 k-points) to 38 s (128 k-points, bands at 49 k-points) on 16 vCPUs (AMD EPYC), summing to 2.1 min.", "PBEsol+U DFPT permittivity and Born charges with their ground state (24 atoms, 15 k-points, spin-polarised): 95 s on 16 vCPUs (AMD EPYC).", "PBEsol+U DFPT permittivity and Born charges with their ground state (24 atoms, 64 k-points, further k-points of its own for the field's response, spin-polarised): 67 s on 16 vCPUs (AMD EPYC).", "PBEsol+U relaxation (24 atoms, 32 k-points, spin-polarised, 7 steps): 23 s on 16 vCPUs (AMD EPYC).", "PBEsol+U DFPT Γ-point phonons, permittivity and Born charges with their ground state (24 atoms, 64 k-points, further k-points of its own for the field's response, spin-polarised): 2.9 min on 16 vCPUs (AMD EPYC).", "PBEsol+U single point with Berry-phase polarisation, 7 runs (24 atoms, 6×6×6 k-mesh, spin-polarised): 24 to 35 s each on 16 vCPUs (AMD EPYC), summing to 3.4 min.", "Together these used 30 vCPU-hours."]}}